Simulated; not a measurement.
{"material": "amorphous AlN", "defect": "Cl in place of N", "method": "These results are calculated by density functional theory, in the hybrid HSE06 unless a key names another functional. The film is modelled by 6 periodic cells, with no surface, which were chosen from 12 for a low energy and a wide gap. First the learned potential PET-MAD-S 1.6 quenched them from the melt at about 100 K/ps, with springs to keep hot anions from pairing. r²SCAN then aged each by keeping whichever of over 100 local disturbances lowered it, and r²SCAN+rVV10 relaxed it to zero stress. Plain r²SCAN then relaxed its atoms once more. Each site is a random N atom of a cell. The film only relaxes about the defect, and isn't melted or annealed with it, so an impurity that was there during growth may be bonded otherwise. Our plane-wave PAW DFT code relaxed each charge at fixed volume and spin, first in r²SCAN (500 eV) from distorted starts and from the neighbouring charges' structures, and then in HSE06 (450 eV) from the best of those, at the k-point (¼, ¼, ¼), with Γ too for the band edges. Spin–orbit coupling and zero-point motion are left out. Charged cells have Kumagai and Oba's correction, and vertical levels that of Gake et al., both in our own code, with the film's dielectric constants from perturbation theory in r²SCAN, at Γ in one to three of its cells. A carrier that is trapped away from the defect gets a point charge of its own, even in a neutral cell. Where such a neutral has one pair and no spin, the defect's point charge is shifted by the dipole of the ions' moves. With a distant carrier the correction is rough, and can be off by more than the error stated below.", "known_error": "In our tests, mostly on vacancies, H and main-group guests in oxides and nitrides, a site's thermodynamic level in HSE06 moved by 0.05 eV in VASP at the same structures (root mean square), by 0.2 in a cell four times as large, and by 0.2 with 60% more starts, which moved a mean of six sites by 0.1. Most hardly moved, and a few by 1 eV or more. Those starts moved HSE06's vertical levels by 0.4 eV, and formation energies in both HSE06 and r²SCAN by 0.2, apart from two sites in Si₃N₄. Where we compared them, HSE06's gaps of such cells lay from about 1.5 eV under measured ones (SiO₂ and AlN) to about 1 over (Nb₂O₅), so whether a level near an edge is in a real film's gap isn't settled.", "check_against_measurements": "We found no measured level of an identified defect in an amorphous nitride. In HSE06, eleven vertical levels in amorphous oxides were 0.9 eV from measured absorption, photoemission and detrapping energies (root mean square), which misses our bar of 0.6, though an absorption also has the attraction that these leave out. The error in a change was 1.2 eV, against 2.1 for predicting none. HSE06's thermodynamic levels in two silicate glasses failed against redox potentials in melts: under 80% of pairs were in order, and changes were worse than predicting none. A melt compensates each charge and these cells don't, and the errors follow the defect's charge, by about 1 eV for each unit.", "definitions": "A level is the Fermi level at which two relaxed charges are equal in energy, whatever barrier lies between them. A vertical level keeps the atoms of its first charge, and has no attraction between electron and hole. Each method's edges are its own highest filled and lowest empty levels of the same cell with nothing added. They can be tail states, and they and the film's own traps can lie on the miscoordinated atoms that a fast quench leaves. U is the level at which a charge gains an electron less that at which it loses one. It is given only at sites where every carrier is on or beside the defect, so its mean needn't be the difference of the mean levels. A carrier counts as spread if under about half of it lies in a sphere of 15 atoms' volume. So small a cell can't hold a shallow, hydrogen-like state. A state with no unpaired electron is spin-restricted. Each method has its own state of each charge, which is the lowest that it found before any correction, except that one with a spread carrier has to be 0.7 eV lower to count, and one with a carrier trapped elsewhere 0.5 eV. Charges that weren't tried can be lower, as the film itself can trap further carriers. A bond is any contact within 0.45 Å of the covalent radii's sum that no third atom bridges at over 80°. But two cations, or two anions, that have two N or O neighbours in common count as bonded only if they share a filled orbital near the gap. Formation energies have the Fermi level at the method's own valence edge, and exchange atoms with Cl₂ molecules and N₂ molecules. They leave out what the glass itself gained, where undoing the defect shows a gain. An atom's spin or share is that in its Voronoi cell. Where a state lists contacts between the film's cations, two that have an N or O neighbour in common appear only if they share a filled orbital near the gap. A real bond can be missing from that list.", "charges_tried": ["+2", "+1", "0", "−1"], "site": "5 of 6", "place_angstrom": [1.44, 0.96, 2.08], "bonds_of_the_N_that_was_there_in_r2scan": "Al at 1.88, Al at 1.89, Al at 1.93, Al at 2.05 Å", "the_host_cells_atoms_by_number_of_bonds_in_r2scan": {"Al": {"3": 2, "4": 50, "5": 2}, "N": {"3": 3, "4": 48, "5": 3}}, "structure_before_relaxing_made_from_the_r2scan_host": {"lattice_angstrom": [[10.479, -0.015, 0.032], [-0.015, 10.631, 0.062], [0.032, 0.062, 10.522]], "positions_angstrom": {"Al1": [3.15, 1.69, 5.89], "Al2": [1.75, 6.84, 5.74], "Al3": [10.29, 4.78, 3.6], "Al4": [6.52, 10.63, 10.24], "Al5": [8.08, 7.09, 2.48], "Al6": [2.25, 2.77, 8.8], "Al7": [0.48, 4.71, 6.62], "Al8": [5.97, 8.87, 3.47], "Al9": [9.98, 8.97, 7.02], "Al10": [8.47, 1.55, 9.95], "Al11": [3.83, 9.45, 5.52], "Al12": [2.97, 8.74, 2.9], "Al13": [4.85, 1.46, 7.86], "Al14": [4.55, 6.6, 1.9], "Al15": [8.0, 0.51, 7.07], "Al16": [7.97, 5.59, 5.41], "Al17": [8.32, 9.63, 1.28], "Al18": [0.63, 9.84, 2.33], "Al19": [9.01, 6.24, 8.34], "Al20": [2.17, 10.35, 8.19], "Al21": [5.87, 0.84, 5.16], "Al22": [10.29, 8.22, 10.36], "Al23": [2.81, 4.69, 3.76], "Al24": [1.4, 5.69, 9.27], "Al25": [7.61, 2.98, 6.95], "Al26": [4.69, 9.55, 8.3], "Al27": [9.5, 5.53, 0.59], "Al28": [3.67, 4.59, 6.86], "Al29": [9.61, 3.19, 1.52], "Al30": [6.46, 1.45, 2.33], "Al31": [1.29, 6.65, 1.68], "Al32": [5.45, 3.51, 4.5], "Al33": [6.77, 8.62, 6.18], "Al34": [7.8, 8.93, 8.92], "Al35": [0.27, 1.67, 6.6], "Al36": [8.44, 10.18, 4.32], "Al37": [1.11, 10.14, 5.19], "Al38": [10.3, 7.6, 4.13], "Al39": [8.29, 2.49, 4.54], "Al40": [2.15, 4.25, 1.29], "Al41": [4.29, 5.2, 9.83], "Al42": [3.2, 1.28, 3.08], "Al43": [3.3, 7.14, 7.7], "Al44": [6.4, 7.1, 0.09], "Al45": [0.46, 1.57, 3.57], "Al46": [6.67, 4.56, 1.71], "Al47": [0.76, 0.87, 0.32], "Al48": [4.6, 3.0, 1.59], "Al49": [9.87, 3.48, 9.01], "Al50": [4.78, 6.69, 4.98], "Al51": [6.12, 6.61, 7.74], "Al52": [3.08, 8.1, 10.41], "Al53": [7.17, 4.3, 9.81], "Al54": [3.65, 0.27, 0.32], "N55": [0.52, 8.19, 5.66], "N56": [8.35, 9.56, 6.15], "N57": [5.46, 4.02, 0.19], "N58": [6.38, 1.46, 6.85], "N59": [7.03, 8.83, 0.12], "N60": [2.55, 4.32, 9.96], "N61": [4.51, 6.86, 0.05], "N62": [4.45, 1.88, 4.63], "N63": [1.21, 5.18, 4.79], "N64": [0.7, 3.12, 7.72], "N65": [4.61, 1.12, 1.71], "N66": [10.1, 2.3, 10.51], "N67": [3.46, 7.63, 5.92], "N68": [1.12, 8.05, 2.85], "N69": [10.17, 9.85, 0.72], "N70": [7.52, 0.82, 0.94], "N71": [9.23, 7.23, 1.07], "N72": [8.23, 4.23, 0.87], "N73": [10.2, 10.42, 3.93], "N74": [2.76, 10.07, 4.18], "N75": [8.03, 3.07, 8.78], "N76": [2.99, 3.21, 2.56], "N77": [7.16, 3.85, 5.32], "N78": [7.3, 1.01, 3.95], "N79": [6.04, 3.28, 2.76], "N80": [4.96, 0.36, 9.4], "N81": [1.91, 5.82, 7.39], "N82": [6.17, 8.52, 7.93], "N83": [3.09, 8.7, 8.66], "N84": [1.46, 1.66, 5.15], "N85": [6.47, 6.35, 1.88], "N86": [8.98, 1.88, 6.21], "N87": [9.02, 6.21, 3.88], "N88": [6.53, 6.78, 5.82], "N89": [3.71, 0.08, 6.93], "N90": [3.1, 9.31, 1.16], "N91": [3.58, 2.82, 7.44], "N92": [2.9, 5.79, 2.19], "N93": [2.22, 0.99, 9.6], "N94": [9.24, 5.37, 6.74], "N95": [5.63, 9.62, 5.1], "N96": [1.43, 7.2, 10.4], "N97": [7.24, 6.08, 9.14], "N98": [9.44, 8.08, 8.59], "N99": [7.76, 8.91, 3.01], "N100": [4.2, 4.88, 5.02], "N101": [8.02, 0.14, 8.86], "N102": [0.66, 10.47, 7.12], "N103": [4.56, 7.74, 3.34], "N104": [0.38, 4.84, 1.72], "N105": [4.53, 5.74, 8.02], "N106": [10.12, 5.24, 9.42], "N107": [9.69, 2.97, 3.39], "Cl108": [1.44, 0.96, 2.08]}}, "gap_in_hse06_ev": 3.39, "gap_in_r2scan_ev": 2.66, "levels": [{"charges": "+2/+1", "above_valence_edge_in_hse06_ev": 2.03, "below_conduction_edge_in_hse06_ev": 1.35, "above_valence_edge_in_r2scan_ev": 1.42, "notes_on_hse06": ["Here a carrier lies mainly on the film's atoms beyond the defect's first neighbours at charge +1, in a trap that the film has anyway or that the defect made."]}, {"charges": "+1/0", "above_valence_edge_in_hse06_ev": 1.99, "below_conduction_edge_in_hse06_ev": 1.4, "above_valence_edge_in_r2scan_ev": 1.49, "notes_on_hse06": ["Here a carrier lies mainly on the film's atoms beyond the defect's first neighbours at charge +1 and 0, in a trap that the film has anyway or that the defect made."]}, {"charges": "0/−1", "above_valence_edge_in_hse06_ev": 3.86, "below_conduction_edge_in_hse06_ev": -0.47, "above_valence_edge_in_r2scan_ev": 3.27, "notes_on_hse06": ["Here it lies above the conduction edge, so charge −1 is at best metastable.", "Here a carrier lies mainly on the film's atoms beyond the defect's first neighbours at charge 0 and −1, in a trap that the film has anyway or that the defect made."]}, {"charges": "+2/0", "above_valence_edge_in_hse06_ev": 2.01, "below_conduction_edge_in_hse06_ev": 1.38, "above_valence_edge_in_r2scan_ev": 1.45, "notes_on_hse06": ["Here a carrier lies mainly on the film's atoms beyond the defect's first neighbours at charge 0, in a trap that the film has anyway or that the defect made."]}], "states_in_hse06": [{"charge": "+2", "unpaired_electrons": 0, "lowest_of_the_charges_tried_at_fermi_levels": "below 2.01 eV", "formation_energy_in_hse06_ev": -3.23, "formation_energy_in_r2scan_ev": -1.93, "correction_included_in_hse06_ev": 0.88, "bonds_of_the_added_Cl": "Al at 2.27, Al at 2.40, Al at 2.56 Å", "unpaired_electrons_tried_in_either_method": [0], "starts": {"HSE06": 1, "r²SCAN": 10}, "largest_force_ev_per_angstrom": 0.017, "relaxed_positions_of_atoms_that_moved_over_0.15_angstrom": {"Al3": [10.29, 4.94, 3.6], "Al10": [8.13, 1.79, 9.88], "Al14": [4.59, 6.43, 1.95], "Al17": [8.49, 9.01, 1.19], "Al18": [0.79, 9.41, 1.87], "Al22": [10.34, 7.98, 10.19], "Al23": [2.76, 4.67, 3.94], "Al24": [1.43, 5.53, 9.33], "Al29": [9.81, 3.17, 1.45], "Al30": [7.11, 1.76, 2.48], "Al31": [1.59, 6.25, 1.67], "Al35": [0.2, 1.59, 6.82], "Al36": [8.53, 10.02, 4.2], "Al37": [1.15, 10.1, 4.74], "Al38": [10.41, 7.83, 4.04], "Al39": [8.46, 2.53, 4.71], "Al40": [2.67, 3.59, 1.44], "Al42": [3.44, 1.44, 3.17], "Al45": [0.84, 2.31, 3.9], "Al47": [0.17, 0.49, -0.81], "Al48": [5.33, 2.52, 0.94], "Al53": [7.22, 4.47, 9.78], "Al54": [3.29, 0.44, 0.17], "N55": [0.68, 8.41, 5.7], "N57": [5.58, 4.12, 0.09], "N60": [2.61, 4.19, 10.02], "N65": [3.72, 1.83, 1.34], "N66": [9.88, 2.18, 10.31], "N68": [1.37, 7.73, 2.78], "N69": [10.15, 9.63, 0.42], "N70": [6.85, 1.34, 0.75], "N73": [10.23, 9.69, 3.56], "N74": [2.89, 10.18, 3.99], "N75": [7.9, 3.22, 8.7], "N76": [2.37, 3.01, 3.29], "N78": [7.57, 1.0, 4.0], "N84": [1.3, 1.28, 5.36], "N86": [8.97, 1.91, 6.36], "N87": [9.09, 6.35, 3.96], "N90": [2.76, 9.47, 1.14], "N92": [3.16, 5.3, 2.2], "N93": [2.06, 1.0, 9.45], "N96": [1.49, 7.05, 10.44], "N102": [0.31, 10.57, 7.85], "N107": [9.71, 3.11, 3.5], "Cl108": [0.84, 1.18, 1.93]}}, {"charge": "+1", "unpaired_electrons": 1, "carriers": "some trapped elsewhere in the film", "formation_energy_in_hse06_ev": -1.2, "formation_energy_in_r2scan_ev": -0.51, "correction_included_in_hse06_ev": 0.5, "bonds_of_the_added_Cl": "Al at 2.27, Al at 2.40, Al at 2.56 Å", "atoms_with_most_spin": [{"atom": "Al8", "spin": 0.36, "from_the_added_atom_angstrom": 5.9, "bonds": "N at 1.84, N at 1.86, N at 1.88 Å"}, {"atom": "Al30", "spin": 0.2, "from_the_added_atom_angstrom": 4.6, "bonds": "N at 1.78, N at 1.81, N at 1.85 Å"}], "other_minima": [{"uncorrected_energy_over_this_in_hse06_ev": 0.42, "unpaired_electrons": 1}], "unpaired_electrons_tried_in_either_method": [1], "starts": {"HSE06": 3, "r²SCAN": 21}, "largest_force_ev_per_angstrom": 0.022, "relaxed_positions_of_atoms_that_moved_over_0.15_angstrom": {"Al3": [10.29, 4.95, 3.6], "Al5": [8.0, 7.01, 2.62], "Al8": [5.86, 9.09, 3.29], "Al10": [8.12, 1.78, 9.87], "Al14": [4.6, 6.45, 1.97], "Al17": [8.48, 9.01, 1.2], "Al18": [0.79, 9.41, 1.87], "Al22": [10.32, 7.98, 10.2], "Al23": [2.77, 4.67, 3.93], "Al24": [1.43, 5.54, 9.33], "Al29": [9.76, 3.15, 1.48], "Al30": [6.77, 1.44, 2.52], "Al31": [1.59, 6.25, 1.67], "Al35": [0.18, 1.59, 6.81], "Al36": [8.53, 10.0, 4.2], "Al37": [1.14, 10.11, 4.74], "Al38": [10.4, 7.83, 4.04], "Al39": [8.43, 2.52, 4.65], "Al40": [2.65, 3.6, 1.44], "Al42": [3.5, 1.43, 3.15], "Al45": [0.86, 2.32, 3.89], "Al47": [0.15, 0.49, -0.81], "Al48": [5.31, 2.53, 0.89], "Al53": [7.23, 4.48, 9.78], "Al54": [3.28, 0.44, 0.16], "N55": [0.68, 8.41, 5.7], "N57": [5.58, 4.12, 0.07], "N65": [3.69, 1.86, 1.3], "N66": [9.87, 2.18, 10.32], "N68": [1.37, 7.74, 2.78], "N69": [10.14, 9.63, 0.43], "N70": [6.83, 1.35, 0.71], "N73": [10.23, 9.69, 3.56], "N74": [2.87, 10.18, 3.99], "N75": [7.9, 3.23, 8.69], "N76": [2.4, 3.0, 3.3], "N78": [7.56, 0.98, 4.04], "N79": [5.98, 3.12, 2.67], "N84": [1.3, 1.28, 5.36], "N87": [9.08, 6.35, 3.96], "N90": [2.73, 9.48, 1.13], "N92": [3.16, 5.32, 2.2], "N93": [2.04, 1.0, 9.44], "N96": [1.49, 7.05, 10.44], "N102": [0.3, 10.58, 7.84], "N107": [9.74, 3.12, 3.51], "Cl108": [0.83, 1.18, 1.93]}}, {"charge": "0", "unpaired_electrons": 0, "carriers": "some trapped elsewhere in the film", "lowest_of_the_charges_tried_at_fermi_levels": "above 2.01 eV", "formation_energy_in_hse06_ev": 0.79, "formation_energy_in_r2scan_ev": 0.98, "correction_included_in_hse06_ev": 0.29, "bonds_of_the_added_Cl": "Al at 2.26, Al at 2.40, Al at 2.55 Å", "shortest_new_or_shortened_unbridged_contacts_between_the_films_cations": ["Al8–Al30 at 2.75 Å"], "trapped_pairs": [{"what": "a pair of electrons", "mainly_on": [{"atom": "Al8", "share": 0.26, "from_the_added_atom_angstrom": 5.8, "bonds": "N at 1.90, N at 1.90, N at 1.94, Al at 2.75 Å"}, {"atom": "Al30", "share": 0.21, "from_the_added_atom_angstrom": 4.8, "bonds": "N at 1.82, N at 1.86, N at 1.96, Al at 2.75 Å"}]}], "unpaired_electrons_tried_in_either_method": [0, 2], "starts": {"HSE06": 1, "r²SCAN": 37}, "largest_force_ev_per_angstrom": 0.022, "relaxed_positions_of_atoms_that_moved_over_0.15_angstrom": {"Al3": [10.29, 4.94, 3.6], "Al5": [7.98, 7.02, 2.64], "Al8": [5.82, 9.27, 3.23], "Al10": [8.11, 1.78, 9.87], "Al14": [4.6, 6.47, 1.97], "Al17": [8.47, 9.01, 1.21], "Al18": [0.78, 9.42, 1.87], "Al22": [10.31, 7.97, 10.21], "Al23": [2.78, 4.66, 3.93], "Al24": [1.42, 5.55, 9.33], "Al30": [6.57, 1.21, 2.52], "Al31": [1.59, 6.25, 1.67], "Al35": [0.18, 1.59, 6.81], "Al36": [8.51, 10.01, 4.19], "Al37": [1.14, 10.11, 4.74], "Al38": [10.39, 7.84, 4.03], "Al39": [8.42, 2.5, 4.62], "Al40": [2.67, 3.6, 1.44], "Al42": [3.6, 1.41, 3.13], "Al45": [0.89, 2.31, 3.88], "Al47": [0.14, 0.48, -0.82], "Al48": [5.32, 2.53, 0.88], "Al53": [7.23, 4.47, 9.79], "Al54": [3.28, 0.45, 0.16], "N55": [0.67, 8.41, 5.69], "N57": [5.57, 4.12, 0.06], "N65": [3.67, 1.89, 1.26], "N66": [9.86, 2.18, 10.31], "N68": [1.37, 7.74, 2.78], "N69": [10.13, 9.63, 0.43], "N70": [6.83, 1.37, 0.68], "N73": [10.23, 9.7, 3.57], "N74": [2.87, 10.18, 4.0], "N75": [7.9, 3.24, 8.68], "N76": [2.44, 2.99, 3.3], "N78": [7.56, 0.98, 4.03], "N79": [5.96, 3.07, 2.66], "N80": [4.81, 0.34, 9.4], "N84": [1.29, 1.29, 5.36], "N87": [9.08, 6.35, 3.96], "N90": [2.71, 9.48, 1.12], "N92": [3.16, 5.33, 2.19], "N93": [2.04, 1.0, 9.44], "N96": [1.48, 7.06, 10.44], "N102": [0.3, 10.57, 7.84], "N107": [9.75, 3.12, 3.52], "Cl108": [0.82, 1.19, 1.92]}}, {"charge": "−1", "unpaired_electrons": 1, "carriers": "some trapped elsewhere in the film", "formation_energy_in_hse06_ev": 4.65, "formation_energy_in_r2scan_ev": 4.25, "correction_included_in_hse06_ev": 0.37, "bonds_of_the_added_Cl": "Al at 2.36, Al at 2.54, Al at 2.56 Å", "shortest_new_or_shortened_unbridged_contacts_between_the_films_cations": ["Al8–Al30 at 2.73 Å"], "atoms_with_most_spin": [{"atom": "Al7", "spin": 0.24, "from_the_added_atom_angstrom": 5.7, "bonds": "N at 1.88, N at 1.99, N at 2.03, N at 2.10 Å"}, {"atom": "Al45", "spin": 0.23, "from_the_added_atom_angstrom": 2.5, "bonds": "N at 1.81, N at 1.86, N at 1.88, Cl at 2.54 Å"}, {"atom": "N63", "spin": 0.11, "from_the_added_atom_angstrom": 5.1, "bonds": "Al at 1.87, Al at 1.91, Al at 1.91, Al at 2.10 Å"}], "trapped_pairs": [{"what": "a pair of electrons", "mainly_on": [{"atom": "Al8", "share": 0.27, "from_the_added_atom_angstrom": 5.7, "bonds": "N at 1.90, N at 1.91, N at 1.95, Al at 2.73 Å"}, {"atom": "Al30", "share": 0.22, "from_the_added_atom_angstrom": 4.8, "bonds": "N at 1.82, N at 1.86, N at 1.97, Al at 2.73 Å"}]}], "unpaired_electrons_tried_in_either_method": [1], "starts": {"HSE06": 1, "r²SCAN": 28}, "largest_force_ev_per_angstrom": 0.013, "relaxed_positions_of_atoms_that_moved_over_0.15_angstrom": {"Al3": [10.27, 4.98, 3.58], "Al5": [7.97, 7.04, 2.64], "Al8": [5.81, 9.29, 3.23], "Al10": [8.1, 1.78, 9.89], "Al17": [8.47, 9.01, 1.22], "Al18": [0.77, 9.47, 1.88], "Al22": [10.3, 7.97, 10.21], "Al23": [2.77, 4.74, 3.92], "Al24": [1.41, 5.53, 9.29], "Al29": [9.74, 3.12, 1.52], "Al30": [6.55, 1.21, 2.53], "Al31": [1.58, 6.27, 1.66], "Al35": [0.18, 1.61, 6.85], "Al36": [8.51, 10.01, 4.2], "Al37": [1.13, 10.13, 4.73], "Al38": [10.43, 7.81, 4.04], "Al40": [2.62, 3.62, 1.46], "Al42": [3.49, 1.44, 3.16], "Al45": [0.87, 2.53, 4.17], "Al47": [0.15, 0.5, -0.78], "Al48": [5.3, 2.55, 0.91], "Al53": [7.23, 4.47, 9.8], "Al54": [3.28, 0.46, 0.18], "N55": [0.68, 8.44, 5.71], "N57": [5.57, 4.13, 0.07], "N63": [1.21, 5.5, 4.71], "N65": [3.65, 1.91, 1.29], "N66": [9.85, 2.17, 10.35], "N68": [1.36, 7.79, 2.73], "N69": [10.12, 9.64, 0.43], "N70": [6.81, 1.38, 0.69], "N73": [10.21, 9.67, 3.58], "N74": [2.86, 10.19, 3.99], "N75": [7.91, 3.23, 8.69], "N76": [2.39, 3.04, 3.33], "N78": [7.55, 0.98, 4.04], "N79": [5.95, 3.08, 2.67], "N80": [4.81, 0.34, 9.41], "N84": [1.31, 1.23, 5.42], "N87": [9.05, 6.36, 3.95], "N90": [2.72, 9.49, 1.1], "N92": [3.16, 5.35, 2.17], "N93": [2.04, 1.0, 9.46], "N96": [1.48, 7.05, 10.41], "N102": [0.28, 10.58, 7.88], "N107": [9.72, 3.15, 3.5], "Cl108": [0.84, 1.19, 2.01]}}]}